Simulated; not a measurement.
{"formula": "Nd(ClO4)3", "space_group": "P6_3/m", "property": "Bader charges", "method": {"name": "r²SCAN, with Bader's analysis of the density", "program": "our DFT code", "known_error": "In our tests on ten compounds of lanthanides with 4f in the core, our DFT code's charge on the lanthanide was 0.03 to 0.08 e higher than VASP's, and no other element's differed by more."}, "notes": ["Sites are numbered by element in the order of the structure's list, and are given only where an element's atoms differ by 0.05 e or more.", "A Bader charge is not an oxidation state: in a salt it's usually smaller, and in an alloy it also counts how the atoms share the space.", "Our own script averages the atoms' charges, and gives any maximum of the density on a bond between two like atoms of a non-metal or metalloid to those atoms.", "The remaining notes are on the crystal's structure and ground state.", "Nd is calculated as trivalent, with its 4f electrons held in the core, so their moment and levels are left out. Its PAW file is pslibrary's, regenerated with an added f projector that was set by agreement with VASP.", "The gap in r²SCAN is usually too narrow, but the 4f levels that are left out, above all Pr's and Tb's, can really lie inside a wide gap, and make the real one narrower still."], "caution": "The crystal's structure or ground state is in some doubt; see the notes after the results.", "structure": {"cell": {"a": 9.337, "c": 5.843}, "sites": [["Nd", "2c", "1/3", "2/3", 0.25], ["Cl", "6h", 0.3858, 0.0935, 0.25], ["O", "6h", 0.0253, 0.469, 0.25], ["O", "6h", 0.2122, 0.0165, 0.25], ["O", "12i", 0.1992, 0.7447, 0.5495]], "relaxed_in": "r²SCAN", "starting_structure": "a measured one from the Crystallography Open Database"}, "values": {"mean_charges_e": {"Nd": 2.45, "Cl": 3.46, "O": -1.07}, "charges_of_unlike_sites_e": {"O1": -1.07, "O2": -1.02, "O3": -1.09}, "mean_basin_volumes_Å3": {"Nd": 15.7, "Cl": 5.2, "O": 15.2}}, "ground_state": {"method": "r²SCAN", "program": "our DFT code", "energy_above_hull_meV_per_atom": 106, "magnetic_order_without_4f_moments": "none"}, "notes_on_the_results": {"notes": ["The basins leave out 3% of the cell, where the density is under 0.001 electrons per bohr³.", "The remaining notes are on the crystal's structure and ground state.", "Learned potentials relaxed some other structures of this formula and put them higher, and DFT didn't calculate them, so one may still be lower."]}, "run_times": {"this_property": ["Our DFT code, r²SCAN single point with Bader charges (32 atoms, 112 k-points): 16 s on 16 vCPUs (AMD EPYC)."]}}